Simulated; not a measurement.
{"formula": "C20H12Cd3N2O12", "space_group": "P-1", "property": "spin–orbit splittings at the band edges", "method": {"name": "r²SCAN with spin–orbit coupling", "program": "dft", "known_error": "In our tests on 11 semiconductors with no atom heavier than tellurium, r²SCAN's split-off energies were typically 5% under the measured ones (in Carrier and Wei, arXiv:cond-mat/0403409), while its gaps are usually too narrow, and its spin splittings have had only one test against measurement (Sakano et al., arXiv:1205.3005)."}, "notes": ["The bands, and so the gap, were made self-consistent with spin–orbit coupling, with no atom moved.", "The crystal has an inversion, which with time reversal keeps every level twofold, so no band's spins are split.", "Coordinates of k are in the reciprocal axes of the conventional cell.", "The remaining notes are on the crystal's structure and ground state.", "The gap in r²SCAN+rVV10 is typically 20 to 30% too narrow, by our tests."], "values": {"r²SCAN_gap_without_the_coupling_eV": 2.87, "r²SCAN_gap_with_the_coupling_eV": 2.87, "valence_top_at": "zone-boundary point k = (0.5, 0.5, 0.5)", "conduction_bottom_at": "zone-boundary point k = (0.5, 0, 0.5)", "valence_spin_splitting_meV": 0, "valence_spin_splitting_coefficient_α_eV_Å": 0, "conduction_spin_splitting_meV": 0, "conduction_spin_splitting_coefficient_α_eV_Å": 0}, "structure": {"cell": {"a": 8.072, "b": 8.022, "c": 8.332, "alpha": 73.99, "beta": 81.93, "gamma": 65.85}, "sites": [["N", "2i", 0.3452, 0.2535, 0.3224], ["H", "2i", 0.1244, 0.5721, 0.1069], ["H", "2i", 0.1391, 0.1453, 0.5576], ["H", "2i", 0.3709, 0.4556, 0.6494], ["H", "2i", 0.3964, 0.1891, 0.4384], ["H", "2i", 0.4024, 0.423, 0.0972], ["H", "2i", 0.4954, 0.4274, 0.2747], ["Cd", "1a", 0, 0, 0], ["Cd", "2i", 0.3868, 0.9907, 0.2075], ["C", "2i", 0.057, 0.5055, 0.2101], ["C", "2i", 0.0629, 0.2663, 0.462], ["C", "2i", 0.1252, 0.6666, 0.5329], ["C", "2i", 0.1327, 0.4258, 0.7814], ["C", "2i", 0.1547, 0.3494, 0.3316], ["C", "2i", 0.2163, 0.7727, 0.4038], ["C", "2i", 0.2243, 0.5114, 0.6547], ["C", "2i", 0.2377, 0.267, 0.9149], ["C", "2i", 0.3578, 0.819, 0.8198], ["C", "2i", 0.4647, 0.3378, 0.2161], ["O", "2i", 0.1443, 0.8654, 0.2648], ["O", "2i", 0.1566, 0.1795, 0.0253], ["O", "2i", 0.239, 0.7713, 0.9118], ["O", "2i", 0.3409, 0.9872, 0.7581], ["O", "2i", 0.3633, 0.7737, 0.441], ["O", "2i", 0.406, 0.2256, 0.9249]], "relaxed_in": "r²SCAN+rVV10", "starting_structure": "a measured one from the Crystallography Open Database"}, "ground_state": {"method": "r²SCAN+rVV10", "program": "dft", "energy_above_hull_meV_per_atom": 169, "magnetic_order": "none"}, "notes_on_the_results": {"notes": ["Without the coupling, neither edge is a threefold level that lies clear of the other bands, so no split-off energy is given."]}, "run_times": {"this_property": ["r²SCAN single point, 2 runs (49 atoms): 8 s (3×3×3 k-mesh) and 19 s (100 k-points) on 16 vCPUs (AMD EPYC).", "r²SCAN single point with band energies, 3 runs (49 atoms, 3×3×3 k-mesh): from 13 s (bands at 30 k-points) to 25 s (bands at 108 k-points) on 16 vCPUs (AMD EPYC), summing to 54 s.", "r²SCAN+SOC single point with band energies (49 atoms, 3×3×3 k-mesh, with a search for the band edges over many further k-points): 31 s on 16 vCPUs (AMD EPYC).", "Together these used 30 vCPU-minutes."]}}